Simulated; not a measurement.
{"material": "amorphous Al₇₃Sc₂₇ oxide", "family": "amorphous high-κ oxides", "design": {"base": "Al", "second": "Sc", "second_percent": 27, "third": null, "third_percent": 0, "fourth": null, "fourth_percent": 0, "nitrogen": 0}, "nominal_atomic_percent": {"Al": 29.2, "O": 60.0, "Sc": 10.8}, "method": "One cell of this glass, which learned potentials quenched from the melt and DFT then relaxed. One cell's values scatter about the glass's. Springs kept the hot anions from pairing. So fast a quench leaves more disorder than a real glass has, and the composition may really crystallise or unmix. VASP then calculated the cells in r²SCAN+rVV10 at one k-point, without spin. A cell counts as relaxed if no force is over 0.15 eV/Å. A learned potential proposes how the ions follow a strain or a field, and directions in which it slides are pinned. That can leave one cell's modulus a fifth too high. The moduli are Voigt's averages, an upper bound. Neighbours are counted within 1.32 times the cation's usual distance to its three nearest anions, and their means are over the cations. The mean bond length averages each kind of bond's median. The formation energy is from the elements' crystals and molecules, whose runs had their own cutoff and k-meshes, with no correction. The electrons' responses are plain r²SCAN's. The spectrum is of independent electrons on a finer mesh, with the empty bands raised by HSE06's shift. Tauc's line is fitted where α is 30,000 to 200,000 per cm, and no gap is given where it ends well below the cells' lowest transitions. The index is at 633 nm, from ε∞ in a finite field, with that spectrum's dispersion.", "check_against_measurements": {"summary": "Against measurements on dense films and bulk glasses of oxides and oxynitrides, this method's mean error, and its root-mean-square error in a change, were: density 1% low and 5% (45 cases); Young's modulus 18% low and 21% (29 cases); index 1% high and 3% (34 cases); dielectric constant κ 3% low and 37% (76 cases); Tauc gap 13% low and 23% (31 cases, and 1 with no value). Over amorphous materials of all sorts, they were 1% high and 2% for 50 bond lengths, and 1% high and 13% for 53 coordination numbers. No formation energy or thermal conductivity was compared.", "properties": {"density": {"bar": "met", "least_change_taken_as_resolved": "12%"}, "Young's modulus": {"bar": "missed, with an error in a change of 21% (23% among films), against a bar of 11% and 64% for predicting no change", "least_change_taken_as_resolved": "26%"}, "refractive index": {"bar": "missed, with an error in a change of 4.1% among films, against a bar of 3.5% and 19% for predicting no change", "least_change_taken_as_resolved": "7%"}, "dielectric constant κ": {"bar": "missed, with an error in a change of 37% (45% among films), against a bar of 15% and 90% for predicting no change", "least_change_taken_as_resolved": "57%"}, "Tauc gap": {"bar": "missed, with an error in a change of 23%, against a bar of 9% and 39% for predicting no change", "least_change_taken_as_resolved": "26%"}, "mean bond length": {"bar": "missed, with an error in a change of 2.7% among films, against a bar of 2% and 22% for predicting no change", "least_change_taken_as_resolved": "4%"}, "mean coordination number": {"bar": "missed, with an error in a change of 13% (15% among films), against a bar of 10% and 69% for predicting no change", "least_change_taken_as_resolved": "17%"}}}, "atoms_in_the_cell": {"Al": 29, "O": 60, "Sc": 11}, "density_g_per_cm3": 3.37, "youngs_modulus_gpa": 140.885, "mean_coordination": 4.925, "mean_bond_length_angstrom": 1.905, "formation_energy_ev_per_atom": -3.379, "bulk_modulus_gpa": 113.999, "shear_modulus_gpa": 54.437, "failures": [], "structure_from_the_learned_potential": {"cubic_cell_side_angstrom": 10.339, "positions_angstrom": {"Al": [[4.577, 2.471, 3.395], [4.897, 8.948, 3.046], [6.275, 2.737, 9.218], [6.169, 0.188, 4.609], [4.476, 1.044, 0.794], [0.614, 2.99, 9.682], [0.93, 9.403, 3.141], [10.198, 6.594, 4.142], [2.687, 6.793, 3.585], [1.66, 5.697, 8.961], [9.888, 6.56, 1.12], [2.177, 3.889, 4.917], [4.884, 4.976, 9.378], [1.681, 1.569, 2.526], [3.287, 9.23, 9.029], [3.69, 6.602, 0.892], [7.113, 1.853, 1.935], [7.062, 6.908, 4.635], [0.443, 9.451, 0.29], [7.553, 3.823, 4.31], [1.514, 7.907, 6.405], [5.563, 8.865, 0.259], [0.435, 0.024, 8.063], [2.702, 4.078, 1.884], [5.064, 5.1, 3.874], [6.745, 6.258, 1.417], [1.929, 2.743, 7.397], [7.932, 0.163, 9.823], [8.545, 4.826, 9.607]], "O": [[9.818, 8.316, 1.266], [4.033, 8.801, 7.473], [1.15, 7.681, 3.336], [5.873, 0.591, 6.402], [3.576, 2.305, 4.827], [10.21, 1.846, 2.807], [0.935, 2.77, 5.888], [7.503, 1.518, 8.806], [4.038, 7.507, 2.622], [6.515, 8.842, 3.803], [1.675, 0.437, 4.053], [5.057, 9.908, 1.594], [7.24, 7.988, 6.258], [6.823, 4.413, 9.411], [1.442, 9.643, 6.711], [0.748, 5.223, 4.993], [0.354, 6.073, 10.024], [10.021, 5.585, 2.592], [3.449, 1.714, 2.06], [9.69, 9.729, 3.785], [7.891, 0.513, 4.92], [3.058, 4.122, 6.616], [9.397, 3.445, 0.011], [2.818, 7.631, 5.242], [5.801, 3.601, 4.566], [6.012, 1.402, 3.254], [5.548, 6.181, 5.352], [6.748, 8.007, 1.29], [3.342, 5.308, 4.422], [10.257, 7.543, 5.788], [5.191, 5.958, 7.931], [3.159, 5.445, 9.849], [8.716, 2.892, 5.372], [6.526, 5.859, 3.116], [1.305, 10.252, 1.603], [5.282, 5.811, 0.607], [1.526, 3.121, 0.835], [4.175, 0.262, 9.636], [4.008, 8.047, 10.208], [6.683, 9.312, 9.283], [2.457, 5.827, 1.946], [2.023, 6.73, 7.606], [1.758, 3.377, 3.229], [6.579, 3.24, 7.106], [4.621, 3.261, 8.84], [9.41, 0.265, 6.85], [8.279, 5.932, 0.628], [4.424, 9.962, 4.39], [3.171, 1.496, 7.203], [1.109, 4.095, 8.362], [4.407, 4.015, 2.489], [9.592, 10.093, 9.492], [0.913, 1.677, 8.562], [5.943, 2.101, 0.598], [7.943, 3.276, 2.638], [7.93, 0.404, 1.271], [8.041, 5.301, 5.262], [1.543, 9.286, 9.266], [8.605, 7.458, 3.86], [8.803, 5.127, 7.886]], "Sc": [[9.855, 4.405, 6.296], [4.626, 2.754, 6.638], [3.761, 6.2, 6.449], [2.999, 0.249, 5.652], [5.919, 9.095, 7.386], [9.961, 3.637, 2.056], [9.96, 1.305, 4.695], [6.888, 5.241, 7.107], [8.179, 9.004, 2.477], [7.72, 1.563, 6.727], [8.882, 8.978, 5.577]]}}, "structure_relaxed_by_dft": {"cubic_cell_side_angstrom": 10.33, "positions_angstrom": {"Al": [[4.581, 2.473, 3.394], [4.893, 8.93, 3.044], [6.271, 2.734, 9.216], [6.16, 0.189, 4.603], [4.48, 1.043, 0.795], [0.608, 2.979, 9.671], [0.933, 9.396, 3.145], [10.179, 6.584, 4.141], [2.677, 6.78, 3.579], [1.654, 5.689, 8.953], [9.878, 6.558, 1.119], [2.186, 3.869, 4.907], [4.877, 4.965, 9.372], [1.69, 1.566, 2.53], [3.283, 9.222, 9.022], [3.685, 6.589, 0.888], [7.115, 1.857, 1.937], [7.046, 6.919, 4.62], [0.438, 9.445, 0.293], [7.552, 3.83, 4.309], [1.51, 7.898, 6.401], [5.556, 8.86, 0.258], [0.43, 0.022, 8.058], [2.699, 4.074, 1.872], [5.06, 5.099, 3.862], [6.737, 6.252, 1.413], [1.932, 2.743, 7.392], [7.922, 0.162, 9.812], [8.539, 4.826, 9.602]], "O": [[9.803, 8.314, 1.27], [4.02, 8.804, 7.459], [1.142, 7.674, 3.336], [5.855, 0.608, 6.389], [3.568, 2.312, 4.82], [10.206, 1.844, 2.808], [0.941, 2.762, 5.879], [7.488, 1.514, 8.789], [4.039, 7.487, 2.621], [6.511, 8.826, 3.811], [1.68, 0.436, 4.056], [5.055, 9.898, 1.598], [7.219, 7.984, 6.257], [6.819, 4.409, 9.397], [1.432, 9.635, 6.707], [0.753, 5.213, 4.98], [0.351, 6.065, 10.018], [10.002, 5.583, 2.592], [3.452, 1.708, 2.061], [9.688, 9.72, 3.802], [7.878, 0.512, 4.916], [3.053, 4.118, 6.611], [9.381, 3.434, 0.006], [2.81, 7.619, 5.236], [5.799, 3.6, 4.558], [6.011, 1.401, 3.251], [5.542, 6.176, 5.344], [6.74, 8.002, 1.294], [3.341, 5.297, 4.415], [10.244, 7.522, 5.788], [5.178, 5.945, 7.918], [3.152, 5.429, 9.836], [8.718, 2.895, 5.364], [6.523, 5.86, 3.112], [1.296, 10.248, 1.608], [5.277, 5.804, 0.601], [1.526, 3.118, 0.829], [4.195, 0.246, 9.631], [4.003, 8.037, 10.199], [6.683, 9.297, 9.276], [2.444, 5.822, 1.941], [2.02, 6.722, 7.601], [1.762, 3.369, 3.221], [6.576, 3.252, 7.089], [4.617, 3.25, 8.832], [9.398, 0.267, 6.845], [8.27, 5.93, 0.628], [4.422, 9.948, 4.387], [3.168, 1.49, 7.198], [1.099, 4.09, 8.349], [4.399, 4.013, 2.484], [9.581, 10.083, 9.482], [0.914, 1.673, 8.549], [5.943, 2.104, 0.603], [7.943, 3.277, 2.642], [7.927, 0.411, 1.268], [8.048, 5.306, 5.252], [1.544, 9.282, 9.264], [8.595, 7.458, 3.854], [8.801, 5.13, 7.882]], "Sc": [[9.862, 4.407, 6.296], [4.631, 2.748, 6.632], [3.754, 6.184, 6.438], [3.003, 0.239, 5.656], [5.903, 9.101, 7.379], [9.961, 3.635, 2.056], [9.957, 1.305, 4.697], [6.893, 5.267, 7.099], [8.169, 9.001, 2.48], [7.71, 1.578, 6.709], [8.874, 8.969, 5.589]]}}, "run_times": ["melt and quench on the learned potential PET-MAD-S 1.6 (with VASP's single points, to correct its pressure), 6 runs (100 atoms): 3,797 to 9,263 s each on 4 vCPUs (AMD EPYC, Intel Xeon).", "r²SCAN+rVV10 relaxation in VASP, 6 runs (100 atoms): 424 to 1,537 s each on 16 vCPUs (AMD EPYC, Intel Xeon).", "r²SCAN response to a field in VASP, 4 runs (100 atoms): 538 to 1,634 s each on 16 vCPUs (AMD EPYC, Intel Xeon).", "r²SCAN+rVV10 force constants in VASP, 4 runs (100 atoms): 438 to 1,056 s each on 16 vCPUs (AMD EPYC, Intel Xeon).", "r²SCAN+rVV10 elastic constants in VASP, 6 runs (100 atoms): 729 to 2,245 s each on 16 vCPUs (AMD EPYC, Intel Xeon).", "HSE06 levels in VASP, 4 runs (100 atoms): 131 to 293 s each on 16 vCPUs (AMD EPYC).", "r²SCAN optical spectrum in VASP, 4 runs (100 atoms): 476 to 1,257 s each on 16 vCPUs (AMD EPYC)."]}